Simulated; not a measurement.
{"material": "amorphous La₅₀Hf₃₆Bi₁₄ oxide", "nominal_atomic_percent": {"Bi": 5.22, "Hf": 13.43, "La": 18.66, "O": 62.69}, "how_its_cells_were_made": "The learned potential PET-MAD-S 1.6 cooled 6 melts of about 100 atoms (starting temperature 4300 to 4500 K) at 95 to 99 K/ps, with its pressure corrected to DFT's, to 45% of their starting temperature, and then to 300 K in a few ps. VASP, in r²SCAN+rVV10 without spin, then relaxed each glass's atoms and volume at 0 K. Springs kept the hot anions from pairing. So fast a quench leaves more disorder than a real glass has, and the composition may really crystallise or unmix.", "cell": "Number 1 of 6. One cell's values scatter about the glass's.", "atoms_in_the_cell": {"Bi": 5, "Hf": 14, "La": 19, "O": 64}, "structure": {"method": "A learned potential's quench, last relaxed in r²SCAN+rVV10 by our DFT code.", "cubic_cell_side_angstrom": 11.586, "positions_angstrom": {"Bi": [[1.94, 3.61, 8.03], [5.27, 0.33, 4.32], [8.69, 4.62, 0.56], [11.38, 10.27, 8.96], [3.95, 8.53, 3.04]], "Hf": [[8.98, 10.98, 5.69], [7.44, 2.6, 6.83], [9.73, 0.36, 11.52], [10.39, 10.49, 2.59], [8.51, 1.92, 2.97], [10.54, 1.93, 5.4], [2.47, 7.46, 6.08], [5.68, 3.08, 1.77], [1.63, 1.19, 10.31], [0.07, 6.43, 8.72], [4.58, 0.99, 7.46], [2.04, 10.82, 1.61], [3.35, 5.21, 2.49], [4.07, 6.65, 8.72]], "La": [[1.37, 4.65, 11.39], [4.68, 4.27, 5.62], [7.83, 8.24, 2.94], [4.13, 10.02, 9.54], [9.4, 8.03, 11.32], [8.53, 4.99, 4.34], [5.07, 2.96, 10.14], [1.55, 11.09, 5.22], [0.65, 4.53, 4.9], [0.37, 2.11, 2.12], [7.6, 5.86, 8.31], [1.96, 8.14, 11.18], [10.28, 2.62, 8.95], [5.8, 6.51, 0.18], [6.17, 8.87, 6.23], [6.03, 10.9, 1.01], [0.22, 7.01, 2.4], [10.27, 7.86, 5.96], [7.63, 11.24, 8.87]], "O": [[0.86, 2.1, 4.77], [8.7, 10.97, 1.47], [1.64, 10.57, 10.08], [10.96, 11.58, 6.09], [3.64, 9.99, 0.58], [1.4, 4.29, 2.43], [8.51, 6.12, 2.05], [11.27, 6.44, 0.28], [3.51, 5.79, 6.94], [8.84, 1.09, 7.05], [2.21, 1.01, 0.7], [8.59, 1.34, 10.22], [3.61, 0.79, 9.24], [11.42, 4.63, 9.42], [11.36, 11.24, 0.91], [1.06, 8.7, 5.32], [9.51, 10.18, 10.23], [10.78, 3.48, 6.58], [2.07, 6.2, 9.55], [8.63, 9.64, 7.07], [1.18, 9.0, 1.65], [5.8, 9.56, 3.18], [0.59, 11.37, 3.17], [4.11, 8.31, 5.16], [11.57, 8.21, 9.75], [9.62, 9.54, 4.35], [5.3, 5.24, 9.46], [9.78, 6.82, 8.05], [3.65, 0.13, 5.94], [1.03, 1.78, 8.33], [7.55, 3.69, 2.58], [2.41, 6.49, 1.24], [6.62, 1.28, 2.67], [5.0, 6.52, 2.54], [7.13, 8.4, 0.75], [4.14, 4.29, 0.84], [2.57, 5.98, 4.35], [8.09, 6.16, 10.69], [6.17, 10.57, 10.44], [6.87, 4.54, 6.22], [6.64, 4.12, 0.24], [5.3, 1.65, 0.46], [4.47, 3.62, 3.37], [4.23, 7.73, 10.46], [6.29, 1.73, 8.35], [9.62, 0.49, 3.88], [0.72, 6.44, 6.83], [5.5, 10.71, 7.73], [8.26, 3.67, 8.33], [5.69, 1.95, 5.81], [3.15, 10.78, 3.27], [7.91, 7.24, 5.19], [8.4, 2.56, 4.99], [2.64, 3.18, 9.99], [10.63, 6.13, 4.38], [10.05, 8.59, 1.94], [11.19, 0.56, 9.97], [9.62, 1.94, 1.31], [10.33, 3.22, 3.63], [5.84, 7.49, 8.01], [3.84, 2.94, 7.41], [0.32, 2.57, 11.3], [3.05, 8.33, 7.82], [7.02, 11.0, 5.21]]}}, "density": {"method": "The volume that VASP's r²SCAN+rVV10 gave after the learned potential's quench.", "known_error": "It was 4% from the measured density (root mean square) in 45 oxide glasses and dense films.", "g_per_cm3": 7.69}, "thermal_conductivity": {"method": "Calculated by the harmonic theory of Allen and Feldman, in r²SCAN+rVV10 without spin, by our plane-wave PAW DFT code. That relaxed the cell's atoms again at its volume, to 0.003 eV/Å, and found its force constants by perturbation theory, at 500 eV and Γ. They were interpolated to 4×4×4 wavevectors, with the long-ranged forces of the Born charges. A mode's diffusivity sums its couplings to the others by the heat flux, and we gave that sum's delta function a Gaussian's standard deviation of 0.86 meV, which is four spacings of the lower half of the modes. The modes have Bose–Einstein statistics, and the structure is frozen at every temperature. Anharmonicity, the long free paths of sound waves, any electrons' heat and a film's interfaces are left out.", "known_error": "It usually reads low, and it failed its check on films. For about 55 bulk oxide glasses at room temperature, it gave a median 0.8 of the measured value, and 0.65 to 1.1 for eight in ten. About a quarter of those were measured as diffusivities, which we multiplied by our own heat capacities. For 19 oxide and nitride films the median was 0.8 too, but that range was 0.5 to 1.6, and it predicted the changes between one laboratory's films no better than assuming none. In–Zn and In–Ga–Zn oxides read 0.45 to 0.75, and no oxide of Hf or Zr could be checked. Other temperatures are nearly unchecked, and the cold values can be much lower still, as Si₃N₄'s was at 100 K.", "at_300_k_w_per_m_k": 0.709, "along_x_y_and_z_at_300_k_w_per_m_k": [0.674, 0.739, 0.715], "by_temperature_w_per_m_k": {"100 K": 0.396, "150 K": 0.524, "200 K": 0.611, "250 K": 0.67, "300 K": 0.709, "400 K": 0.756, "500 K": 0.781, "600 K": 0.796}}, "dielectric_response": {"method": "Perturbation theory in r²SCAN+rVV10 by our DFT code, on a shifted 2×2×2 mesh, with the ions' part from the harmonic modes at Γ. One soft mode can dominate that part in a cell.", "known_error": "These weren't themselves checked against measurements. In 356 oxide cells both constants were a median 2% above those of a method in VASP, whose static constant erred by about 25% against measured oxides. That one was 1.6 to 1.8 times too high for five of nine films with much La or Zr, and only 0.4 to 0.6 of the four highest measured constants, those of Nb₂O₅, SrTa₂O₆, LaLuO₃ and a bismuth borate.", "electronic_dielectric_constant": 4.42, "static_dielectric_constant": 24.5, "mean_born_charges_e": {"Bi": 3.82, "Hf": 4.8, "La": 4.18, "O": -2.59}}, "run_times": ["r²SCAN+rVV10 relaxation, perturbation theory with a field and Allen–Feldman sums in our DFT code (102 atoms): 1,095 s on 16 vCPUs (AMD EPYC)."]}